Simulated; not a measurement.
{"formula": "TbCu3Fe4O12", "space_group": "Im-3", "property": "electric field gradients and quadrupole couplings", "method": {"name": "r²SCAN+U (U = 3 eV on Cu and 2.5 eV on Fe)", "program": "our DFT code", "known_error": "In our tests on 74 crystals, none a known magnet or with a U, 83 quadrupole couplings lay typically 10% from the measured ones, but small ones can be far off, and in four salts with nearly degenerate d orbitals Fe's Mössbauer splittings were mostly 1.6 to 3 times too large."}, "notes": ["The gradients are for atoms at rest. Vzz is the tensor's principal value of largest size. A coupling is the size of eQVzz/h, for the isotope's tabulated quadrupole moment Q (Stone, IAEA, INDC(NDS)-0833, 2021).", "The gradients are those of the magnetic state, whose order, uneven filling of the orbitals or slight distortion can give a site a gradient or an asymmetry that the structure's symmetry forbids. Where it makes a site's atoms differ, the largest is given. An NQR line leaves out the hyperfine field of that order, which would split it.", "Any hyperfine field from the 4f moments of Tb is left out.", "The remaining notes are on the crystal's structure and ground state.", "The measured crystal that matches it was made under high pressure, and may be only metastable at normal pressure.", "Tb is calculated as trivalent, with its 4f electrons held in the core, so their moment and levels are left out. Its PAW file is pslibrary's, regenerated with an added f projector that was set by agreement with VASP.", "Tb's filled 4f level can really lie above the anions' bands, and narrow the gap greatly.", "In our tests on oxides, the gap in r²SCAN with a U missed measured ones by 0.5 eV on average, and was about as often too wide as too narrow.", "r²SCAN+U can choose the wrong magnetic order, or give one to a crystal that really has none."], "caution": "Some of these results are doubtful; see the notes after them.", "structure": {"cell": {"a": 7.369}, "sites": [["Tb", "2a", 0, 0, 0], ["Cu", "6b", 0, 0.5, 0.5], ["Fe", "8c", 0.25, 0.25, 0.25], ["O", "24g", 0, 0.1653, 0.3078]], "relaxed_in": "r²SCAN+U (U = 3 eV on Cu and 2.5 eV on Fe)", "starting_structure": "a measured one from the Crystallography Open Database"}, "values": {"sites": {"Tb": {"Vzz_1e21_V_per_m2": 0.0}, "Cu": {"Vzz_1e21_V_per_m2": -13.0, "asymmetry": 0.31, "Vzz_axis": "along ⟨100⟩", "isotope": "63Cu", "quadrupole_coupling_size_MHz": 69.0, "highest_NQR_line_MHz": 35.0}, "Fe": {"Vzz_1e21_V_per_m2": -0.95, "asymmetry": 0.0}, "O": {"Vzz_1e21_V_per_m2": 8.31, "asymmetry": 0.96, "isotope": "17O", "quadrupole_coupling_size_MHz": 5.14, "highest_NQR_line_MHz": 1.37}}}, "ground_state": {"method": "r²SCAN+U", "program": "our DFT code", "energy_above_hull_meV_per_atom": 41, "magnetic_order_without_4f_moments": "antiferromagnetic"}, "notes_on_the_results": {"notes": ["By Löwdin's projections, Cu's d orbitals hold 9.22 electrons, and dxy + dx²−y² − (dxz + dyz)/2 − dz² is −0.68, with z along the axis of Vzz. These counts move charge from anions to cations, so they compare only between sites with like neighbours, and to about 0.03 electron. A positive imbalance makes Vzz more positive, but uneven p orbitals, which aren't counted, often outweigh it.", "Where the asymmetry is near 1, Vzz's sign and axis say little.", "The remaining notes are on the crystal's structure and ground state.", "The electrons with a U may settle in several states, and this is the lowest that a search found in this cell."]}, "run_times": {"this_property": ["Our DFT code, r²SCAN+U single point with electric field gradients (40 atoms, 5×5×5 k-mesh, spin-polarised): 21 s on 16 vCPUs (AMD EPYC).", "Our DFT code, r²SCAN+U single point (40 atoms, 5×5×5 k-mesh, spin-polarised): 28 s on 16 vCPUs (AMD EPYC).", "Together these used 13 vCPU-minutes."]}}